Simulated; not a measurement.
{"formula": "TlGeSbO6", "space_group": "P-31c", "property": "relaxed structure and formation energy", "method": {"name": "r²SCAN", "program": "our DFT code", "known_error": "On oxides and halides in our tests, it missed measured formation enthalpies by 0.07 eV per atom and volumes by 1% on average. Its competing phases and elements may have used any of our builds. Put on one zero, their energies agreed within 0.13 meV per atom in nine of ten, but about one magnetic run in fifty ended in another state."}, "notes": ["A learned potential took the relaxation's first steps, and DFT finished it. No distortion of lower symmetry was looked for, except any that an order of spins or orbitals brings, so the crystal may be unstable against one.", "The values with spin–orbit coupling rest on a further run, with no atom moved. All the others leave it out. In our tests on six compounds, our DFT code and VASP differed by 0.01 eV per atom on average in the coupling's effect on the formation energy.", "The hull is built from a list of measured and predicted phases of these elements, in the same method. Most of those were relaxed by a learned potential and then loosely by DFT, which in a few left the potential's cell as it was.", "Without spin–orbit coupling, which lowers free atoms of Tl, Pb, Bi and Po, the cohesive energy is too high.", "Our list of phases has no other structure of this formula, so none was compared.", "The gap in r²SCAN is typically 20 to 30% too narrow, by our tests."], "structure": {"cell": {"a": 5.116, "c": 9.456}, "sites": [["Tl", "2b", 0, 0, 0], ["Ge", "2c", "1/3", "2/3", 0.25], ["Sb", "2d", "2/3", "1/3", 0.25], ["O", "12i", 0.0125, 0.3725, 0.1385]], "relaxed_in": "r²SCAN", "before_relaxation": {"source": "a calculated one from the Alexandria database", "space_group": "P-31c", "cell": {"a": 5.19, "c": 9.597}, "sites": [["Tl", "2b", 0, 0, 0], ["Ge", "2c", "1/3", "2/3", 0.25], ["Sb", "2d", "2/3", "1/3", 0.25], ["O", "12i", 0.0121, 0.3735, 0.1383]]}}, "values": {"formation_energy_eV_per_atom": -1.437, "energy_above_hull_meV_per_atom": 0, "cohesive_energy_eV_per_atom": 4.28, "band_gap_eV": 1.15, "gap_is_direct": false, "least_direct_gap_eV": 1.36, "density_g_per_cm3": 7.67, "volume_Å3_per_atom": 11.91, "magnetic_order": "none", "formation_energy_with_spin_orbit_eV_per_atom": -1.419, "band_gap_with_spin_orbit_eV": 1.16, "least_direct_gap_with_spin_orbit_eV": 1.38, "dimensions_of_bonding": 3, "is_polar": false, "nearest_neighbours_Å": {"Ge–O": 1.9, "Sb–O": 1.98, "Tl–O": 2.29}, "neighbours": {"Tl": "6 O at 2.29 Å [TlO₆ octahedron]", "Ge": "6 O at 1.90 Å [GeO₆ octahedron, angles 83 to 93°]", "Sb": "6 O at 1.98 Å [SbO₆ octahedron, angles 79 to 94°]", "O": "1 Ge at 1.90 Å, 1 Sb at 1.98 Å (Ge–O–Sb 99°) and 1 Tl at 2.29 Å"}, "shortest_distances_of_other_pairs_Å": {"Ge–Sb": 2.95, "Tl–Ge": 3.78, "Tl–Sb": 3.78}, "lowest_mixture_of_other_formulas": [{"formula": "TlSbO4", "space_group": "P2_1/c", "share_of_atoms": 0.667, "formation_energy_eV_per_atom": -1.246, "structure_is_by_analogy": true}, {"formula": "GeO2", "space_group": "P4_2/mnm", "share_of_atoms": 0.333, "formation_energy_eV_per_atom": -1.818, "structure_is_from": "the Materials Project"}], "energy_above_that_mixture_meV_per_atom": -1}, "notes_on_the_results": {"notes": ["Through its 6 O, Tl shares corners with 6 Ge and 6 Sb. Through its 6 O, Ge shares edges with 3 Sb, and corners with 6 Tl. Through its 6 O, Sb shares edges with 3 Ge, and corners with 6 Tl.", "The formation energy is relative to hcp Tl, diamond Ge, rhombohedral Sb and O₂ molecules.", "The relaxed crystal is itself among the listed phases, one from Alexandria.", "No moments survive from a start with parallel spins.", "The band gap is indirect, from a point near k = (0.66, −0.31, 0.32) to Γ. The least direct gap lies at Γ. Here k is in the reciprocal axes of the conventional cell."]}, "run_times": {"relaxation_and_ground_state": ["The learned potential PET-MAD, first guess at the structure, which DFT may not use (18 atoms): 9 s on 4 vCPUs (AMD EPYC).", "Our DFT code, r²SCAN single point, 3 runs (18 atoms): from 10 s (48 k-points) to 24 s (256 k-points) on 4 vCPUs (Intel Xeon), summing to 48 s.", "Our DFT code, r²SCAN relaxation (18 atoms, 48 k-points, 6 steps): 31 s on 4 vCPUs (Intel Xeon).", "Our DFT code, r²SCAN single point with band energies, 3 runs (18 atoms, 48 k-points): from 15 s (bands at 15 k-points) to 21 s (bands at 52 k-points) on 4 vCPUs (Intel Xeon), summing to 52 s.", "Our DFT code, r²SCAN+SOC single point with band energies (18 atoms, 48 k-points, bands at 9 k-points): 11 s on 16 vCPUs (Intel Xeon).", "Together these used 12 vCPU-minutes."]}}